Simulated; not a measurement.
{"molecule": "ScH2", "what": "The cross section and rate for the ionisation of scandium dihydride by electrons, with its polarisability, in the gas", "formula": "H2Sc", "about": "Each species is calculated as one molecule in vacuum, in its lowest form found. Molecules are chosen to fill series, and some have never been made.", "series": ["The ions of MH2, in the gas", "The ions of ScX2, in the gas", "The ions of ScHₙ, in the gas"], "method": {"structure": "The lowest form found of the neutral, a doublet, from starts that the learned potential OrbMol-v2 proposed. It was relaxed in ωB97X-D3(BJ), in PySCF.", "cross_section": "The binary-encounter-Bethe (BEB) model of Kim and Rudd (Phys. Rev. A 50, 3954), a formula with no fitted constant, on the binding and kinetic energies of Hartree–Fock orbitals from PySCF 2.15.1. Those are in def2-TZVP. The level with the largest share (89%) of the orbital that ωB97X-D3(BJ)'s ion lacks is moved to ωB97M-V's vertical ionisation energy, as is any that lies above that, and the others keep Hartree–Fock's energies, which are often too deep. The rates depend strongly on those levels, so they're rougher than the peak. It's the total over all the ions that a collision gives, but leaves out excitation followed by autoionisation. Orbitals of like energies are listed together. Atoms beyond Ne have that basis uncontracted, and SBKJC core potentials, after Huo and Kim (Chem. Phys. Lett. 319, 576). Ionisation from those cores is left out.", "on_G₀W₀'s_levels": "The same sum, on ωB97X-D3(BJ)'s orbitals in that basis, with their binding energies from PySCF's G₀W₀ (density-fitted, by analytic continuation), and with no level moved. Each estimates a band of the photoelectron spectrum, without spin–orbit coupling, though beyond about 20 eV a real band often breaks up into satellites. Levels that DFT puts deeper than 40 eV only keep DFT's energies, and are marked so. A level's make-up is Löwdin's, in the free atoms' orbitals. Each spin has levels of its own, which only roughly stand for the ion's multiplets.", "dipole_and_polarisability": "ωB97M-V without its VV10 term, in PySCF, with all electrons in x2c-TZVPPall and diffuse functions. The polarisability is the electronic part alone, from the dipole in small static fields."}, "checks_against_measurements": ["On 1 measured peak cross section of a transition metal's compound, BEB on Hartree–Fock's levels is off by 0.30 Å² (2.0%), but that is too few to judge. BEB on G₀W₀'s levels is off by 9.7%.", "The rates, and the cross sections away from the peak, aren't checked.", "On 23 measured first photoelectron bands of transition metals' compounds (mostly closed shells), G₀W₀ is off by a mean of 0.25 eV (2.6%) and at most 0.7 eV, which passes the limit of 5% that was set beforehand. Their deeper levels aren't checked.", "On 16 measured polarisabilities (of hydrides, halides, three metallocenes and OsO4), ωB97M-V is off by a mean of 0.31 Å³ (3.6%), which passes the limit of 6% that was set beforehand, as do its trends. It had no case like this one, so this counts as unchecked."], "vertical_ionisation_energy_eV": {"ωB97M-V": 6.85, "PBE0-D3(BJ)": 6.88, "r²SCAN-D4": 6.85, "B2GP-PLYP-D3(BJ)": 6.88, "CCSD(T)": 6.83}, "Hartree–Fock_orbitals_[binding_eV,kinetic_eV,electrons]": [[7.3, 35.2, 1, "moved to the ionisation energy"], [9.9, 18.5, 2], [11.0, 14.2, 1], [11.2, 18.7, 1], [43.5, 57.1, 2], [44.3, 57.0, 3], [45.0, 57.4, 1], [71.9, 32.5, 2]], "BEB_cross_section_Å²": {"8 eV": 0.176, "10 eV": 0.488, "12 eV": 1.24, "15 eV": 2.45, "20 eV": 3.86, "30 eV": 5.2, "50 eV": 5.74, "70 eV": 5.63, "100 eV": 5.2, "200 eV": 3.89, "500 eV": 2.2, "1000 eV": 1.32}, "its_peak": {"eV": 54, "Å²": 5.75}, "BEB_rate_coefficient_for_Maxwellian_electrons_m³_per_s": {"kT = 2 eV": {"value": 7.1e-16, "with_the_methods'_highest_and_lowest_ionisation_energies": [7e-16, 7.2e-16]}, "kT = 3 eV": {"value": 3.7e-15, "with_the_methods'_highest_and_lowest_ionisation_energies": [3.6e-15, 3.7e-15]}, "kT = 5 eV": {"value": 1.6e-14, "with_the_methods'_highest_and_lowest_ionisation_energies": [1.6e-14, 1.6e-14]}, "kT = 10 eV": {"value": 6e-14, "with_the_methods'_highest_and_lowest_ionisation_energies": [5.9e-14, 6e-14]}}, "on_G₀W₀'s_levels": {"G₀W₀_levels_[binding_eV,kinetic_eV,electrons,make-up]": [[6.7, 47.2, 1, "49% Sc 3d, 39% Sc 4s"], [9.3, 22.0, 2, "77% H 1s"], [10.2, 15.3, 1, "59% H 1s, 28% Sc 4s"], [10.3, 19.9, 1, "57% H 1s, 23% Sc 4s"], [38.2, 56.4, 2, "100% Sc 3p"], [39.1, 56.5, 4, "100% Sc 3p"], [61.5, 32.1, 2, "99% Sc 3s", "DFT's"]], "BEB_cross_section_Å²": {"8 eV": 0.173, "10 eV": 0.564, "12 eV": 1.47, "15 eV": 2.7, "20 eV": 4.11, "30 eV": 5.44, "50 eV": 6.06, "70 eV": 5.99, "100 eV": 5.56, "200 eV": 4.19, "500 eV": 2.39, "1000 eV": 1.43}, "its_peak": {"eV": 55, "Å²": 6.08}, "BEB_rate_coefficient_for_Maxwellian_electrons_m³_per_s": {"kT = 2 eV": 7.9e-16, "kT = 3 eV": 4.1e-15, "kT = 5 eV": 1.8e-14, "kT = 10 eV": 6.4e-14}, "agreement": "Its first level, at 6.68 eV, is 3% below ωB97M-V's vertical ionisation energy. Its peak is 6% above that on Hartree–Fock's levels, and its rate at kT = 3 eV is 11% above theirs."}, "in_ωB97M-V": {"dipole_moment_D": 3.46, "mean_polarisability_Å³": 13.4}, "atoms_in_ωB97X-D3(BJ)_Å": "Sc 0.000 0.000 0.000; H 1.649 0.807 -0.072; H -1.503 0.594 -0.874", "run_times": ["ωB97X-D3(BJ) relaxations of a neutral species, with its vibrations, and its single points in four functionals and with spin–orbit coupling, and its ions at that structure, its Hartree–Fock orbitals and its dipole in small fields, in PySCF (3 atoms): 116 s on 4 vCPUs (AMD EPYC).", "ωB97X-D3(BJ) single points of a neutral and its cation, with the neutral's Hartree–Fock orbitals and G0W0 levels, in PySCF (3 atoms): 13 s on 4 vCPUs (AMD EPYC)."]}